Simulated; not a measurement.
{"formula": "La6RuRhPt2", "space_group": "R3", "property": "plasma frequency and Fermi velocity", "method": {"name": "r²SCAN", "program": "The DFT code and BoltzTraP2 26.3.1", "known_error": "In our tests on 28 metals, its plasma frequencies missed the measured ones by 13% in the median and were mostly too high, most of all in the magnets Fe and FeSn, at 1.7 and 2.6 times the measured."}, "notes": ["BoltzTraP2 interpolated the bands from 2613 irreducible k-points. The sums over the Fermi surface are at 300 K, without spin–orbit coupling. The plasma frequency is Drude's, unscreened. All electrons are taken to have one mean free path λ, which isn't calculated. Correlations that make electrons heavier are left out."], "structure": {"cell": {"a": 7.253, "c": 20.04}, "sites": [["La", "9b", -0.0046, 0.3204, 0], ["La", "9b", 0.01, 0.6756, 0.1648], ["Ru", "3a", 0, 0, 0.0822], ["Rh", "3a", 0, 0, 0.5846], ["Pt", "3a", 0, 0, 0.2504], ["Pt", "3a", 0, 0, 0.75]], "relaxed_in": "r²SCAN", "starting_structure": "a calculated one from the Alexandria database"}, "values": {"plasma_frequency_eV": 2.29, "rms_fermi_velocity_1e5_m_per_s": 2.9, "resistivity_times_mean_free_path_1e-16_ohm_m2": 29.3, "lowest_plasma_frequency_eV": 2.29, "highest_plasma_frequency_eV": 2.3, "resistivity_times_mean_free_path_along_best_axis_1e-16_ohm_m2": 28.7, "resistivity_times_mean_free_path_along_worst_axis_1e-16_ohm_m2": 30.4}, "ground_state": {"method": "r²SCAN", "program": "dft", "energy_above_hull_meV_per_atom": 56, "magnetic_order": "none"}, "notes_on_the_results": {"notes": ["The plasma frequency is 2.29 eV in the ab plane and 2.30 along c, with a root mean square of 2.29. On their own k-mesh, these sums have 0.73 states per eV and atom at the Fermi level.", "The resistivity times λ is 28.7 × 10⁻¹⁶ Ω m² in the ab plane and 30.4 along c, with a harmonic mean of 29.3."]}, "run_times": {"this_property": ["r²SCAN single point with band energies, 11 runs (10 atoms, 196 k-points): from 17 s (bands at 56 k-points) to 99 s (bands at 980 k-points) on 16 vCPUs (AMD EPYC), summing to 11 min.", "BoltzTraP2, band interpolation and Boltzmann transport, 5 runs (10 atoms, 7 bands): from 2 s (56 irreducible k-points) to 32 s (2,613 irreducible k-points) on 4 vCPUs (Intel Xeon), summing to 45 s.", "Together these used 3.1 vCPU-hours."]}}